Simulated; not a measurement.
{"formula": "KTl2OsBr8", "space_group": "P2/m", "property": "magnetic ground state among collinear orders", "method": {"name": "r²SCAN+rVV10", "program": "dft", "known_error": "On insulators without a U in our tests, it told rightly whether a magnet has a net moment or is an antiferromagnet in 124 of 135, missed measured ordered moments by 0.4 μB on average, and gave an order to 9 of 22 that really have none. Its competing phases and elements may have used any of our builds. Put on one zero, their energies agreed within 0.13 meV per atom in nine of ten, but about one magnetic run in fifty ended in another state."}, "notes": ["The moments are spins alone, and a site's is that within a sphere whose radius is about 0.4 of its atom's shortest bond. That holds only a third to three quarters of a 4d or 5d ion's spin.", "A label such as Br2 counts that element's sites, in the structure's order.", "The values with spin–orbit coupling rest on a further run, with no atom moved and the spins started along c. All the others leave it out.", "Without a U, the gap in r²SCAN+rVV10 of a compound with moments on an open d shell can be several times too narrow.", "The magnetic orders were compared without spin–orbit coupling, which is strong on Os, and can change which is lowest."], "caution": "Some of these results are doubtful; see the notes after them.", "values": {"magnetic_order": "antiferromagnetic", "kind_of_order_is_decided_in_this_method": true, "net_moment_μB_per_formula_unit": 0.0, "site_moments_μB": {"Os": [1.32, -1.32], "Br2": [0.07, -0.07], "Br3": [0.05, -0.05]}, "with_spin_orbit": {"sizes_of_spin_moments_μB": {"Os": 1.14}}, "without_it_on_the_same_k_points": {"sizes_of_spin_moments_μB": {"Os": 1.32}}, "list_of_orders": [{"order": "the ground state's order (spins opposed in all of the Os–Os pairs at 6.12 Å, all at 7.52 Å and all at 9.26 Å)", "energy_meV_per_magnetic_atom": -85}, {"order": "spins opposed in all of the Os–Os pairs at 6.12 Å, all at 7.52 Å and none at 9.26 Å", "energy_meV_per_magnetic_atom": -77}, {"order": "spins opposed in none of the Os–Os pairs at 6.12 Å, all at 7.52 Å and none at 9.26 Å", "energy_meV_per_magnetic_atom": -54}, {"order": "spins opposed in all of the Os–Os pairs at 6.12 Å, none at 7.52 Å and none at 9.26 Å", "energy_meV_per_magnetic_atom": -25}, {"order": "parallel spins", "energy_meV_per_magnetic_atom": 0}]}, "structure": {"cell": {"a": 6.122, "b": 9.259, "c": 7.519, "beta": 112.85}, "sites": [["K", "1a", 0, 0, 0], ["Tl", "2k", 0, 0.2408, 0.5], ["Os", "1b", 0, 0.5, 0], ["Br", "2m", 0.3213, 0, 0.7258], ["Br", "2n", 0.2356, 0.5, 0.7998], ["Br", "4o", 0.2608, 0.3105, 0.2109]], "relaxed_in": "r²SCAN+rVV10", "starting_structure": "a calculated one from the Alexandria database"}, "ground_state": {"method": "r²SCAN+rVV10", "program": "dft", "energy_above_hull_meV_per_atom": 76}, "notes_on_the_results": {"notes": ["By their coarse meshes of k-points, the list's energies can be several meV off.", "The crystal's strongest bonds, judged by their lengths, formed layers before its relaxation, and now form a three-dimensional network.", "Spins are opposed in all of the Os–Os pairs at 6.12 Å and in all at 7.52 Å. The spins form alternating (1 1 −1) layers, 4.8 Å apart.", "This is the lowest state found from 20 collinear starts. The list's distances and energies, per Os, are from rougher runs with fewer k-points, on one structure close to the final one. With the two compared states relaxed and with the full k-points, this state lies 85 meV per Os below parallel spins. The list leaves out further states, from −10.0 up."]}}